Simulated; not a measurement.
{"formula": "LaYSc2", "space_group": "Cmmm", "property": "relaxed structure and formation energy", "method": {"name": "r²SCAN", "program": "dft", "known_error": "On alloys and other crystals with few anions or none in our tests, it missed measured formation enthalpies by 0.05 eV per atom and volumes by 1.5% on average. Its competing phases and elements may have used any of our builds. Put on one zero, their energies agreed within 0.13 meV per atom in nine of ten, but about one magnetic run in fifty ended in another state."}, "notes": ["A learned potential took the relaxation's first steps, and DFT finished it. No distortion of lower symmetry was looked for, except any that an order of spins or orbitals brings, so the crystal may be unstable against one.", "The hull is built from a list of measured and predicted phases of these elements, in the same method. Most of those were relaxed by a learned potential and then loosely by DFT, which in a few left the potential's cell as it was.", "In our tests the cohesive energies of 22 transition metals missed by 0.4 eV per atom on average, and a compound carries its elements' errors in proportion.", "The states at the Fermi level are averaged over about 0.1 eV.", "The formation energy is relative to double hcp La, hcp Y (ferromagnetic in r²SCAN, unlike the real metal; the moments lower that metal by about 40 meV per Y atom) and hcp Sc (ferromagnetic in r²SCAN, unlike the real metal; the moments lower that metal by about 40 meV per Sc atom).", "Our list of phases has no other structure of this formula, so none was compared."], "structure": {"cell": {"a": 7.221, "b": 8.99, "c": 3.63}, "sites": [["La", "2a", 0, 0, 0], ["Y", "2b", 0.5, 0, 0], ["Sc", "4f", 0.25, 0.25, 0.5]], "relaxed_in": "r²SCAN", "before_relaxation": {"source": "a calculated one from the Alexandria database", "space_group": "Cmmm", "cell": {"a": 7.077, "b": 9.22, "c": 3.558}, "sites": [["La", "2a", 0, 0, 0], ["Y", "2b", 0.5, 0, 0], ["Sc", "4f", 0.25, 0.25, 0.5]]}}, "values": {"formation_energy_eV_per_atom": 0.09, "energy_above_hull_meV_per_atom": 90, "cohesive_energy_eV_per_atom": 3.94, "band_gap_eV": 0.0, "states_at_fermi_level_per_eV_per_atom": 1.28, "unenhanced_sommerfeld_coefficient_mJ_per_K2_per_mol_of_atoms": 3.03, "density_g_per_cm3": 4.48, "volume_Å3_per_atom": 29.46, "magnetic_order": "none", "dimensions_of_bonding": 3, "is_polar": false, "nearest_neighbours_Å": {"La–Sc": 3.41, "Y–Sc": 3.41}, "neighbours": {"La": "8 Sc at 3.41 Å, 2 Y at 3.61 Å and 2 La at 3.63 Å [cuboctahedron]", "Y": "8 Sc at 3.41 Å, 2 La at 3.61 Å and 2 Y at 3.63 Å [cuboctahedron]", "Sc": "4 La at 3.41 Å, 4 Y at 3.41 Å and 4 Sc (2 at 3.61 and 2 at 3.63 Å) [cuboctahedron]"}, "lowest_mixture_of_other_formulas": [{"formula": "Sc", "share_of_atoms": 0.5}, {"formula": "La", "share_of_atoms": 0.25}, {"formula": "Y", "share_of_atoms": 0.25}], "energy_above_that_mixture_meV_per_atom": 90}, "notes_on_the_results": {"notes": ["No lower state came from starting with parallel or opposed spins."]}, "run_times": {"relaxation_and_ground_state": ["The learned potential PET-MAD, first guess at the structure, which DFT may not use (4 atoms): 12 s on 4 vCPUs (AMD EPYC).", "r²SCAN single point, 17 runs: from 7 s (4 atoms, 256 k-points, light settings) to 33 s (8 atoms, 128 k-points, spin-polarised, light settings) on 4 vCPUs (Intel Xeon), summing to 4.2 min.", "r²SCAN relaxation (4 atoms, 336 k-points, 6 steps): 18 s on 4 vCPUs (Intel Xeon).", "r²SCAN relaxation (4 atoms, 1,782 k-points, 5 steps): 15 s on 16 vCPUs (AMD EPYC).", "r²SCAN single point with band energies (4 atoms, 384 k-points, bands at 322 k-points): 15 s on 4 vCPUs (Intel Xeon).", "Together these used 24 vCPU-minutes."]}}